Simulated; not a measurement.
{"formula": "Rb3TiF6", "space_group": "P-1", "property": "Bader charges", "method": {"name": "r²SCAN+U (U = 1.4 eV on Ti), with Bader's analysis of the density", "program": "our DFT code", "known_error": "In our tests on over 100 crystals, our DFT code's and VASP's mean charges of an element differed by 0.01 e in the median, and by about 0.3 e at most, in perchlorates, where our DFT code's match a calculation with all the electrons."}, "notes": ["A Bader charge is not an oxidation state: in a salt it's usually smaller, and in an alloy it also counts how the atoms share the space.", "Our own script averages the atoms' charges, and gives any maximum of the density on a bond between two like atoms of a non-metal or metalloid to those atoms.", "The remaining notes are on the crystal's structure and ground state.", "In our tests on five chlorides and bromides, the gap in r²SCAN with a U was up to 1.5 eV too narrow. We have tested no fluoride, whose gap may be several eV too narrow.", "r²SCAN+U can choose the wrong magnetic order, or give one to a crystal that really has none.", "A U can give moments to a compound with one d electron that really has none, as it does the metal SrVO₃, and VO₂, whose ions really pair.", "With a U, an order of the d orbitals can distort a crystal far more than it really does."], "caution": "The crystal's structure or ground state is in some doubt; see the notes after the results.", "structure": {"cell": {"a": 6.154, "b": 6.293, "c": 6.532, "alpha": 61.9, "beta": 62.64, "gamma": 62.51}, "sites": [["Rb", "1a", 0, 0, 0], ["Rb", "2i", 0.257, 0.2365, 0.267], ["Ti", "1h", 0.5, 0.5, 0.5], ["F", "2i", 0.2103, 0.368, 0.6537], ["F", "2i", 0.2844, 0.7712, 0.6585], ["F", "2i", 0.3857, 0.7376, 0.2068]], "relaxed_in": "r²SCAN+U (U = 1.4 eV on Ti)", "starting_structure": "a calculated one from the Alexandria database"}, "values": {"mean_charges_e": {"Rb": 0.91, "Ti": 2.19, "F": -0.82}, "mean_basin_volumes_Å3": {"Rb": 26.2, "Ti": 8.0, "F": 16.8}}, "ground_state": {"method": "r²SCAN+U", "program": "our DFT code", "energy_above_hull_meV_per_atom": 0, "magnetic_order": "ferromagnetic", "kind_of_order_is_decided_in_this_method": false}, "notes_on_the_results": {"notes": ["The remaining notes are on the crystal's structure and ground state.", "The crystal's relaxation began in space group C2/m with 10 atoms in the primitive cell, and didn't keep that symmetry.", "The magnetic order is undecided, since the lowest states are too close to rank with confidence."]}, "run_times": {"this_property": ["Our DFT code, r²SCAN+U single point with Bader charges (10 atoms, 6×6×6 k-mesh, spin-polarised): 47 s on 16 vCPUs (Intel Xeon)."]}}